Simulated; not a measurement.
{"formula": "CdBrCl2", "space_group": "P-1", "property": "relaxed structure and formation energy", "method": {"name": "r²SCAN+rVV10", "program": "dft", "known_error": "On layered crystals in our tests, it missed measured formation enthalpies by 0.08 eV per atom and volumes by 1.9% on average. Its competing phases and elements may have used any of our builds. Put on one zero, their energies agreed within 0.13 meV per atom in nine of ten, but about one magnetic run in fifty ended in another state."}, "notes": ["The hull is built from a list of measured and predicted phases of these elements, in the same method. Most of those were relaxed by a learned potential and then loosely by DFT, which in a few left the potential's cell as it was.", "A label such as Cl1 counts that element's sites, in the structure's order.", "The formation energy is relative to hcp Cd, solid Br₂ and Cl₂ molecules.", "Our list of phases has no other structure of this formula, so none was compared.", "The gap of a halide in r²SCAN+rVV10 is typically 25 to 35% too narrow, by our tests."], "structure": {"cell": {"a": 3.859, "b": 6.587, "c": 9.318, "alpha": 96.08, "beta": 80.22, "gamma": 90.06}, "sites": [["Cd", "2i", 0.2501, 0.2501, 0.498], ["Br", "2i", 0.0769, 0.6656, 0.9868], ["Cl", "2i", 0.1859, 0.9427, 0.6591], ["Cl", "2i", 0.3143, 0.5628, 0.3442]], "relaxed_in": "r²SCAN+rVV10", "before_relaxation": {"source": "a calculated one from the Alexandria database", "space_group": "P-1", "cell": {"a": 3.953, "b": 6.731, "c": 10.423, "alpha": 88.82, "beta": 86.8, "gamma": 89.81}, "sites": [["Cd", "2i", 0.2494, 0.251, 0.4986], ["Br", "2i", 0.0873, 0.6485, 0.9519], ["Cl", "2i", 0.2304, 0.9145, 0.6386], ["Cl", "2i", 0.2711, 0.5899, 0.3631]]}}, "values": {"formation_energy_eV_per_atom": -1.023, "energy_above_hull_meV_per_atom": 49, "cohesive_energy_eV_per_atom": 2.38, "band_gap_eV": 1.65, "gap_is_direct": false, "least_direct_gap_eV": 1.67, "density_g_per_cm3": 3.77, "volume_Å3_per_atom": 29.01, "magnetic_order": "none", "dimensions_of_bonding": 2, "is_polar": false, "nearest_neighbours_Å": {"Br–Br": 2.29, "Cd–Cl": 2.62}, "neighbours": {"Cd": "6 Cl at 2.62 to 2.65 Å [CdCl₆ octahedron, angles 86 to 94°]", "Br": "1 Br at 2.29 Å", "Cl1": "3 Cd (1 at 2.63 and 2 at 2.65 Å)", "Cl2": "3 Cd (1 at 2.62 and 2 at 2.64 Å)"}, "shortest_distances_of_other_pairs_Å": {"Cd–Cd": 3.81}, "lowest_mixture_of_other_formulas": [{"formula": "CdCl2", "space_group": "R-3m", "share_of_atoms": 0.75, "formation_energy_eV_per_atom": -1.429, "structure_is_from": "the Materials Project"}, {"formula": "Br2", "share_of_atoms": 0.25}], "energy_above_that_mixture_meV_per_atom": 49}, "notes_on_the_results": {"notes": ["DFT reaches this structure both by itself and after a learned potential has taken the relaxation's first steps. No distortion of lower symmetry was looked for, except any that an order of spins or orbitals brings, so the crystal may be unstable against one.", "Through its 6 Cl, Cd shares edges with 6 Cd. That count leaves out Br.", "The strongest bonds, judged by their lengths, form layers and separate Br₂ groups, and the shortest contact between those is Br–Cl at 3.68 Å.", "No moments survive from a start with parallel spins.", "The band gap is indirect, from the zone-boundary point k = (0, 0.5, −0.5) to the zone-boundary point k = (0, 0.5, 0). The least direct gap lies at the zone-boundary point k = (0, 0.5, 0). Here k is in the reciprocal axes of the conventional cell."]}, "run_times": {"relaxation_and_ground_state": ["The learned potential PET-MAD, first guess at the structure, which DFT may not use (8 atoms): 14 s on 4 vCPUs (AMD EPYC).", "r²SCAN+rVV10 single point, 2 runs (8 atoms, 36 k-points, spin-polarised): 12 s each on 4 vCPUs (Intel Xeon).", "r²SCAN+rVV10 relaxation, 5 runs (8 atoms): from 3 s (30 k-points, 2 steps) to 16 s (180 k-points, 2 steps) on 16 vCPUs, summing to 37 s.", "r²SCAN+rVV10 single point with band energies, 2 runs (8 atoms, 48 k-points): 5 s (bands at 153 k-points) and 7 s (bands at 59 k-points) on 16 vCPUs (Intel Xeon).", "Together these used 16 vCPU-minutes."]}}